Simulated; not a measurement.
{"formula": "Sc4Ir5Al", "space_group": "P4/mmm", "property": "Bader charges", "method": {"name": "r²SCAN, with Bader's analysis of the density", "program": "our DFT code", "known_error": "In our tests on over 100 crystals, our DFT code's and VASP's mean charges of an element differed by 0.01 e in the median, and by about 0.3 e at most, in perchlorates, where our DFT code's match a calculation with all the electrons."}, "notes": ["Sites are numbered by element in the order of the structure's list, and are given only where an element's atoms differ by 0.05 e or more.", "A Bader charge is not an oxidation state: in a salt it's usually smaller, and in an alloy it also counts how the atoms share the space.", "Our own script averages the atoms' charges, and gives any maximum of the density on a bond between two like atoms of a non-metal or metalloid to those atoms.", "Electrons between the atoms, as in an electride, count as an atom's unless the density has a maximum there.", "The values leave out spin–orbit coupling."], "structure": {"cell": {"a": 3.172, "c": 15.829}, "sites": [["Sc", "2g", 0, 0, 0.1023], ["Sc", "2g", 0, 0, 0.3068], ["Ir", "1c", 0.5, 0.5, 0], ["Ir", "2h", 0.5, 0.5, 0.2046], ["Ir", "2h", 0.5, 0.5, 0.4096], ["Al", "1b", 0, 0, 0.5]], "relaxed_in": "r²SCAN", "starting_structure": "a calculated one from the Alexandria database"}, "values": {"mean_charges_e": {"Sc": 1.63, "Ir": -1.73, "Al": 2.13}, "charges_of_unlike_sites_e": {"Ir1": -1.63, "Ir2": -1.63, "Ir3": -1.88}, "mean_basin_volumes_Å3": {"Sc": 9.3, "Ir": 23.4, "Al": 5.1}}, "ground_state": {"method": "r²SCAN", "program": "our DFT code", "energy_above_hull_meV_per_atom": 23, "magnetic_order": "none"}, "run_times": {"this_property": ["Our DFT code, r²SCAN single point with Bader charges (10 atoms, 576 k-points): 22 s on 4 vCPUs (AMD EPYC)."]}}